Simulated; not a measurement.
{"series": "Binding of I⁻, to give Ni(II) with n × iodide, at a net charge of +2 − n", "what_changes": "the number of ligands, n", "about": "These values are gathered from the members' own records, and the series may have further members that aren't given here. A pair of members is compared in the methods that have both. The methods disagree on it if two put it in opposite orders, each by more than any stated margin, and it's otherwise too close to tell if one is within that margin. Signs are counted likewise. A percentage is null where the mean size is within the margin. Agreement between methods doesn't show that they're right.", "quantities": [{"quantity": "log₁₀ K of binding, with 12 outer waters", "methods_and_checks": ["Single points in def2-TZVPD and SMD water, with any CCSD(T) in a local approximation (DLPNO) and near its basis limit, on B3LYP-D4's structures and vibrations of the lowest forms that a learned potential proposed, at 25 °C. Any CCSD(T) has ωB97M-V's outer waters. All methods share their arrangements, which scatter by about 6 kJ/mol a solute, so small differences between members may be chance. Against 553 binding constants that were measured, or follow from measured constants, ωB97M-V's values with 12 outer waters were 2.5 powers of ten off on average (50% of their mean size), with a mean error of +1.8. The other methods' average misses were: PBE0-D3(BJ) 3.3, r²SCAN-D4 2.9, CCSD(T) 2.5 (on 131). Between like-charged cases that differ only in the ion or the ligand, the 2741 changes were off by 67% of their measured mean size, and 92% of the 1754 of a power of ten or more had the right sign. Within one oxidation state, the 2708 changes were off by 67% of their measured mean size, and 92% of the 1736 of a power of ten or more had the right sign. The check of ωB97M-V, whose marks were 2 powers of ten, 50% and 85%, was missed."], "members": [{"member": "n = 1", "note": "[Ni(H₂O)₆]²⁺ + I⁻ ⇌ [NiI(H₂O)₅]⁺ + H₂O.", "ωB97M-V": -1.6, "PBE0-D3(BJ)": -0.9, "r²SCAN-D4": -1.4}, {"member": "n = 2", "note": "[NiI(H₂O)₅]⁺ + I⁻ ⇌ [NiI₂(H₂O)₄] + H₂O.", "ωB97M-V": -3.1, "PBE0-D3(BJ)": -2.2, "r²SCAN-D4": -2.5}], "agreement": {"margin": 0.5, "all methods": {"on_each_member's_sign": {"agree": 2, "disagree": 0}, "on_each_pair's_order": {"agree": 1, "disagree": 0}}, "PBE0-D3(BJ) against ωB97M-V": {"on_each_member's_sign": {"agree": 2, "disagree": 0}, "on_each_pair's_order": {"agree": 1, "disagree": 0}, "mean_difference": 0.8, "mean_absolute_difference_as_percent_of_the_mean_size": 34.0, "mean_absolute_difference_in_changes_between_members_as_percent_of_their_mean_size": 13.3}, "r²SCAN-D4 against ωB97M-V": {"on_each_member's_sign": {"agree": 2, "disagree": 0}, "on_each_pair's_order": {"agree": 1, "disagree": 0}, "mean_difference": 0.4, "mean_absolute_difference_as_percent_of_the_mean_size": 17.0, "mean_absolute_difference_in_changes_between_members_as_percent_of_their_mean_size": 26.7}}}, {"quantity": "log₁₀ K of binding, with no outer waters", "methods_and_checks": ["Single points in def2-TZVPD and SMD water, with any CCSD(T) in a local approximation (DLPNO) and near its basis limit, on B3LYP-D4's structures and vibrations of the lowest forms that a learned potential proposed, at 25 °C. Each species' form was chosen by ωB97M-V, allowing for outer waters, and so needn't be its lowest without them, or in another method. Against 553 binding constants that were measured, or follow from measured constants, ωB97M-V's values with no outer waters were 9.3 powers of ten off on average (185% of their mean size), with a mean error of +9.3. The other methods' average misses were: PBE0-D3(BJ) 10.0, r²SCAN-D4 10.1, LC-ωPBE-D3(BJ) 10.4, CCSD(T) 9.1 (on 188). Between like-charged cases that differ only in the ion or the ligand, the 2741 changes were off by 121% of their measured mean size, and 93% of the 1754 of a power of ten or more had the right sign. Within one oxidation state, the 2708 changes were off by 120% of their measured mean size, and 93% of the 1736 of a power of ten or more had the right sign. The check of ωB97M-V, whose marks were 2 powers of ten, 50% and 85%, was missed."], "members": [{"member": "n = 1", "note": "[Ni(H₂O)₆]²⁺ + I⁻ ⇌ [NiI(H₂O)₅]⁺ + H₂O.", "ωB97M-V": 3.8, "PBE0-D3(BJ)": 4.6, "r²SCAN-D4": 4.5, "LC-ωPBE-D3(BJ)": 4.9}, {"member": "n = 2", "note": "[NiI(H₂O)₅]⁺ + I⁻ ⇌ [NiI₂(H₂O)₄] + H₂O.", "ωB97M-V": 1.3, "PBE0-D3(BJ)": 1.8, "r²SCAN-D4": 1.6, "LC-ωPBE-D3(BJ)": 2.0}], "agreement": {"margin": 0.5, "all methods": {"on_each_member's_sign": {"agree": 2, "disagree": 0}, "on_each_pair's_order": {"agree": 1, "disagree": 0}}, "PBE0-D3(BJ) against ωB97M-V": {"on_each_member's_sign": {"agree": 2, "disagree": 0}, "on_each_pair's_order": {"agree": 1, "disagree": 0}, "mean_difference": 0.65, "mean_absolute_difference_as_percent_of_the_mean_size": 25.5, "mean_absolute_difference_in_changes_between_members_as_percent_of_their_mean_size": 12.0}, "r²SCAN-D4 against ωB97M-V": {"on_each_member's_sign": {"agree": 2, "disagree": 0}, "on_each_pair's_order": {"agree": 1, "disagree": 0}, "mean_difference": 0.5, "mean_absolute_difference_as_percent_of_the_mean_size": 19.6, "mean_absolute_difference_in_changes_between_members_as_percent_of_their_mean_size": 16.0}, "LC-ωPBE-D3(BJ) against ωB97M-V": {"on_each_member's_sign": {"agree": 2, "disagree": 0}, "on_each_pair's_order": {"agree": 1, "disagree": 0}, "mean_difference": 0.9, "mean_absolute_difference_as_percent_of_the_mean_size": 35.3, "mean_absolute_difference_in_changes_between_members_as_percent_of_their_mean_size": 16.0}}}, {"quantity": "the product's shortest bond from the centre to that ligand, in Å", "methods_and_checks": ["B3LYP-D4 in C-PCM water, with no outer waters. Each species' form was chosen by ωB97M-V, allowing for outer waters, and so needn't be its lowest without them, or in another method."], "members": [{"member": "n = 1", "note": "In [NiI(H₂O)₅]⁺.", "B3LYP-D4": 2.752}, {"member": "n = 2", "note": "In [NiI₂(H₂O)₄].", "B3LYP-D4": 2.782}]}]}